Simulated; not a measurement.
{"formula": "La3AuGeS7", "space_group": "P6_3", "property": "second-order optical susceptibility", "method": {"name": "r²SCAN perturbation theory to third order, for the electrons at low frequency with the ions held", "program": "The DFT code, with our own scripts for the figures over directions", "known_error": "In our tests on 17 crystals with gaps over 1.5 eV in r²SCAN, a main entry was typically 15% from the one measured with infrared light and at worst 3 times it, in NaNO₂, and small entries were far rougher."}, "notes": ["The response has local fields but no excitons, and keeps r²SCAN's own gap, which is about 2.1 eV on its k-mesh, though a mesh can miss the band edges.", "d is half of χ⁽²⁾, in Voigt's notation with x along a and z along c. Symmetry, and Kleinman's at low frequency, gives the entries that aren't listed, and all change sign in the inverted crystal.", "A powder's d is Kurtz and Perry's root mean square over orientations, which ignores phase matching. The largest d is a size, without its sign.", "Miller's ratio is the powder's d over the cube of the mean linear susceptibility.", "The values leave out spin–orbit coupling.", "The remaining notes are on the crystal's structure and ground state.", "The gap in r²SCAN is typically 20 to 30% too narrow, by our tests.", "With spin–orbit coupling a gap in r²SCAN is usually too narrow, so it needn't be nearer the real one than the gap without."], "values": {"powder_d_pm_per_V": 6.72, "largest_d_with_pump_and_harmonic_polarised_alike_pm_per_V": 7.91, "light_polarised_for_that_d": "at θ = 55° from z, at any φ", "d_pm_per_V": {"d31": 6.88, "d33": -0.2}, "refractive_indices_for_light_polarised": {"across c": 2.649, "along c": 2.63}, "miller_ratio_pm_per_V": 0.031}, "structure": {"cell": {"a": 10.455, "c": 5.931}, "sites": [["La", "6c", 0.1245, 0.358, 0], ["Au", "2a", 0, 0, 0.4753], ["Ge", "2b", "1/3", "2/3", 0.5855], ["S", "2b", "1/3", "2/3", 0.2163], ["S", "6c", 0.0913, 0.2642, 0.486], ["S", "6c", 0.1104, 0.5874, 0.7353]], "relaxed_in": "r²SCAN", "starting_structure": "a guess, made by putting other elements into another crystal's structure, and relaxing or resizing it with learned potentials"}, "ground_state": {"method": "r²SCAN", "program": "dft", "energy_above_hull_meV_per_atom": 0, "magnetic_order": "none"}, "run_times": {"this_property": ["r²SCAN DFPT Raman tensors and χ⁽²⁾ with their ground state (24 atoms, 36 k-points, further k-points of its own for the field's response): 5.9 min on 16 vCPUs (Intel Xeon)."]}}